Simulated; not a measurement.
{"formula": "Cs2Ni3Te4", "space_group": "Fmmm", "property": "effective masses", "method": {"name": "r²SCAN+rVV10 without spin–orbit coupling or phonons, as the bare bands' conductivity masses, averaged over each edge's carriers at 300 K", "program": "The DFT code and BoltzTraP2 26.3.1", "known_error": "We have no test on the edges of a gap that may lie between d levels, whose masses depend strongly on the functional."}, "notes": ["A carrier's mass is the harmonic mean over directions.", "The distance to the next band is the least at one k-point, among the states within 0.1 eV of the edge.", "Spin–orbit coupling on its heavy atoms can change the masses markedly.", "Coordinates of k are in the reciprocal axes of the conventional cell.", "The remaining notes are on the crystal's structure and ground state.", "Without spin–orbit coupling, a narrow gap in r²SCAN+rVV10 of a compound of Sb, Te, Hg or Tl can be too wide as well as too narrow."], "caution": "Some of these results are doubtful; see the notes after them.", "structure": {"cell": {"a": 6.599, "b": 11.396, "c": 14.622}, "sites": [["Cs", "8i", 0, 0, 0.3517], ["Ni", "4a", 0, 0, 0], ["Ni", "8e", 0.25, 0.25, 0], ["Te", "16m", 0, 0.1669, 0.1111]], "relaxed_in": "r²SCAN+rVV10", "starting_structure": "a calculated one from the Open Quantum Materials Database"}, "values": {"electron_mass_mₑ": 0.91, "electron_masses_by_direction_mₑ": {"along a": 0.57, "along c": 1.3, "along b": 1.3}, "electron_density_of_states_mass_mₑ": 1.7, "effective_density_of_conduction_states_at_300_K_per_cm3": 5.5e+19, "conduction_bottom_at": "near k = (0.42, 0.03, 1)", "distance_to_the_next_conduction_band_eV": 0.41, "hole_mass_mₑ": 0.87, "hole_masses_by_direction_mₑ": {"along b": 0.58, "along a": 0.59, "along c": 22}, "hole_density_of_states_mass_mₑ": 2.3, "effective_density_of_valence_states_at_300_K_per_cm3": 9e+19, "valence_top_at": "near k = (0.67, 0, 0)", "distance_to_the_next_valence_band_eV": 0.43}, "ground_state": {"method": "r²SCAN+rVV10", "program": "dft", "energy_above_hull_meV_per_atom": 26, "magnetic_order": "none"}, "notes_on_the_results": {"notes": ["The gap of these bands, 0.55 eV, is well under HSE06's with spin–orbit coupling, 1.36, but HSE06 can overstate the gaps of such compounds, so either may be the nearer."]}, "run_times": {"this_property": ["r²SCAN+rVV10 single point with band energies, 5 runs (9 atoms, 96 k-points): from 7 s (bands at 48 k-points) to 30 s (bands at 272 k-points) on 16 vCPUs, summing to 87 s.", "r²SCAN+rVV10 single point with band energies (9 atoms, 96 k-points, bands at 2 k-points): 15 s on 4 vCPUs (Intel Xeon).", "BoltzTraP2, band interpolation and Boltzmann transport (9 atoms, 4 bands, 528 irreducible k-points): 4 s on 4 vCPUs (AMD EPYC).", "Together these used 24 vCPU-minutes."]}}